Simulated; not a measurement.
{"formula": "KNa2Ag2Br5", "space_group": "C2/m", "property": "spin–orbit splittings at the band edges", "method": {"name": "r²SCAN with spin–orbit coupling", "program": "dft", "known_error": "In our tests on 11 semiconductors with no atom heavier than tellurium, r²SCAN's split-off energies were typically 5% under the measured ones (in Carrier and Wei, arXiv:cond-mat/0403409), while its gaps are usually too narrow, and its spin splittings have had only one test against measurement (Sakano et al., arXiv:1205.3005)."}, "notes": ["The bands, and so the gap, were made self-consistent with spin–orbit coupling, with no atom moved.", "The crystal has an inversion, which with time reversal keeps every level twofold, so no band's spins are split.", "Coordinates of k are in the reciprocal axes of the conventional cell.", "The remaining notes are on the crystal's structure and ground state.", "r²SCAN+rVV10 puts Cu's and Ag's filled d levels too high, so such a compound's gap is typically 1 to 2 eV too narrow, and can close."], "structure": {"cell": {"a": 13.799, "b": 4.195, "c": 10.4, "beta": 119.04}, "sites": [["K", "2a", 0, 0, 0], ["Na", "4i", 0.4052, 0, 0.6006], ["Ag", "4i", 0.203, 0, 0.7921], ["Br", "2c", 0, 0, 0.5], ["Br", "4i", 0.2078, 0, 0.3124], ["Br", "4i", 0.3857, 0, 0.1119]], "relaxed_in": "r²SCAN+rVV10", "starting_structure": "a calculated one, made by putting other elements into a structure from the Materials Project or the Crystallography Open Database and relaxing it with the learned potential PET-OMat"}, "values": {"r²SCAN_gap_without_the_coupling_eV": 2.86, "r²SCAN_gap_with_the_coupling_eV": 2.84, "valence_top_at": "zone-boundary point k = (1, 0, −0.5)", "conduction_bottom_at": "Γ", "valence_spin_splitting_meV": 0, "valence_spin_splitting_coefficient_α_eV_Å": 0, "conduction_spin_splitting_meV": 0, "conduction_spin_splitting_coefficient_α_eV_Å": 0}, "ground_state": {"method": "r²SCAN+rVV10", "program": "dft", "energy_above_hull_meV_per_atom": 26, "magnetic_order": "none"}, "notes_on_the_results": {"notes": ["Without the coupling, neither edge is a threefold level that lies clear of the other bands, so no split-off energy is given."]}, "run_times": {"this_property": ["r²SCAN single point, 2 runs (10 atoms): 12 s (36 k-points) and 28 s (144 k-points) on 4 vCPUs (Intel Xeon).", "r²SCAN single point with band energies (10 atoms, 36 k-points, bands at 84 k-points): 12 s on 16 vCPUs (Intel Xeon).", "r²SCAN single point with band energies (10 atoms, 36 k-points, bands at 30 k-points): 11 s on 4 vCPUs (Intel Xeon).", "r²SCAN+SOC single point with band energies (10 atoms, 36 k-points, with a search for the band edges over many further k-points): 13 s on 16 vCPUs (Intel Xeon).", "Together these used 10 vCPU-minutes."]}}